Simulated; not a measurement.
{"formula": "RbKCdO2", "space_group": "I4mm", "property": "spin–orbit splittings at the band edges", "method": {"name": "r²SCAN with spin–orbit coupling", "program": "dft", "known_error": "In our tests on 11 semiconductors with no atom heavier than tellurium, r²SCAN's split-off energies were typically 5% under the measured ones (in Carrier and Wei, arXiv:cond-mat/0403409), while its gaps are usually too narrow, and its spin splittings have had only one test against measurement (Sakano et al., arXiv:1205.3005)."}, "notes": ["The bands, and so the gap, were made self-consistent with spin–orbit coupling, with no atom moved.", "The remaining notes are on the crystal's structure and ground state.", "The gap of an oxide of Zn, Cd, In or tetravalent Sn in r²SCAN is often half the real one."], "values": {"r²SCAN_gap_without_the_coupling_eV": 2.08, "r²SCAN_gap_with_the_coupling_eV": 2.05, "valence_top_at": "Γ", "conduction_bottom_at": "Γ", "valence_spin_splitting_meV": 0, "valence_spin_splitting_coefficient_α_eV_Å": "under 0.05", "conduction_spin_splitting_meV": 0, "conduction_spin_splitting_coefficient_α_eV_Å": "under 0.05"}, "structure": {"cell": {"a": 3.998, "c": 14.307}, "sites": [["Rb", "2a", 0, 0, 0], ["K", "2a", 0, 0, 0.3432], ["Cd", "2a", 0, 0, 0.6718], ["O", "2a", 0, 0, 0.5352], ["O", "2a", 0, 0, 0.8086]], "relaxed_in": "r²SCAN", "starting_structure": "a calculated one from the Open Quantum Materials Database"}, "ground_state": {"method": "r²SCAN", "program": "dft", "energy_above_hull_meV_per_atom": 61, "magnetic_order": "none"}, "notes_on_the_results": {"notes": ["Without the coupling, neither edge is a threefold level that lies clear of the other bands, so no split-off energy is given.", "Spins at the valence edge: the band's two branches lie within 1 meV of each other. Near Γ they have no splitting that is linear in k, or one with a coefficient under 0.05 eV Å.", "Spins at the conduction edge: the band's two branches lie within 1 meV of each other. Near Γ they have no splitting that is linear in k, or one with a coefficient under 0.05 eV Å. The fit gives about 0.007, which is too small to be resolved here."]}, "run_times": {"this_property": ["r²SCAN+SOC single point with band energies (5 atoms, 72 k-points, with a search for the band edges over many further k-points): 16 s on 16 vCPUs (Intel Xeon)."]}}